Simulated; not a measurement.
{"material": "amorphous La₂O₃", "defect": "Au in place of La", "method": "These results are calculated by density functional theory, in the hybrid HSE06 unless a key names another functional. The film is modelled by 6 periodic cells, with no surface, which were chosen from 9 for a low energy and a wide gap. First the learned potential PET-MAD-S 1.6 quenched them from the melt at about 400 K/ps, with springs to keep hot anions from pairing. r²SCAN then aged each by keeping whichever of over 100 local disturbances lowered it, and r²SCAN+rVV10 relaxed it to zero stress. Plain r²SCAN then relaxed its atoms once more. Each site is a random La atom of a cell. The film only relaxes about the defect, and isn't melted or annealed with it, so an impurity that was there during growth may be bonded otherwise. Our plane-wave PAW DFT code relaxed each charge at fixed volume and spin, first in r²SCAN (500 eV) from distorted starts and from the neighbouring charges' structures, and then in HSE06 (450 eV) from the best of those, at Γ. Spin–orbit coupling and zero-point motion are left out. Charged cells have Kumagai and Oba's correction, and vertical levels that of Gake et al., both in our own code, with the film's dielectric constants from perturbation theory in r²SCAN, at Γ in one to three of its cells.", "known_error": "In our tests, mostly on vacancies, H and main-group guests in oxides and nitrides, a site's thermodynamic level in HSE06 moved by 0.05 eV in VASP at the same structures (root mean square), by 0.2 in a cell four times as large, and by 0.2 with 60% more starts, which moved a mean of six sites by 0.1. Most hardly moved, and a few by 1 eV or more. Those starts moved HSE06's vertical levels by 0.4 eV, and formation energies in both HSE06 and r²SCAN by 0.2, apart from two sites in Si₃N₄. Where we compared them, HSE06's gaps of such cells lay from about 1.5 eV under measured ones (SiO₂ and AlN) to about 1 over (Nb₂O₅), so whether a level near an edge is in a real film's gap isn't settled.", "check_against_measurements": "In HSE06, eleven vertical levels in amorphous oxides were 0.9 eV from measured absorption, photoemission and detrapping energies (root mean square), which misses our bar of 0.6, though an absorption also has the attraction that these leave out. The error in a change was 1.2 eV, against 2.1 for predicting none. HSE06's thermodynamic levels in two silicate glasses failed against redox potentials in melts: under 80% of pairs were in order, and changes were worse than predicting none. A melt compensates each charge and these cells don't, and the errors follow the defect's charge, by about 1 eV for each unit.", "definitions": "A level is the Fermi level at which two relaxed charges are equal in energy, whatever barrier lies between them. A vertical level keeps the atoms of its first charge, and has no attraction between electron and hole. Each method's edges are its own highest filled and lowest empty levels of the same cell with nothing added. They can be tail states, and they and the film's own traps can lie on the miscoordinated atoms that a fast quench leaves. U is the level at which a charge gains an electron less that at which it loses one. It is given only at sites where every carrier is on or beside the defect, and the spin on the Au changes in both steps with no bond between anions made or broken, so its mean needn't be the difference of the mean levels. A carrier counts as spread if under about half of it lies in a sphere of 15 atoms' volume. So small a cell can't hold a shallow, hydrogen-like state. A state with no unpaired electron is spin-restricted. Each method has its own state of each charge, which is the lowest that it found, except that one with a spread carrier has to be 0.7 eV lower to count, and one with a carrier trapped elsewhere 0.5 eV. Charges that weren't tried can be lower, as the film itself can trap further carriers. A bond is any contact within 0.45 Å of the covalent radii's sum that no third atom bridges at over 80°. Formation energies have the Fermi level at the method's own valence edge, and exchange atoms with fcc Au and double hcp La. They leave out what the glass itself gained, where undoing the defect shows a gain. If the Au held all the change, its formal valence would be the charge plus 3. An atom's spin or share is that in its Voronoi cell.", "charges_tried": ["+1", "0", "−1", "−2"], "site": "3 of 6", "place_angstrom": [1.53, 2.1, 5.25], "bonds_of_the_La_that_was_there_in_r2scan": "O at 2.34, O at 2.37, O at 2.42, O at 2.47, O at 2.52, O at 2.65 Å", "the_host_cells_atoms_by_number_of_bonds_in_r2scan": {"La": {"5": 4, "6": 26, "7": 11, "8": 1}, "O": {"3": 3, "4": 49, "5": 10, "6": 1}}, "structure_before_relaxing_made_from_the_r2scan_host": {"lattice_angstrom": [[12.016, 0.162, -0.108], [0.164, 12.496, -0.089], [-0.107, -0.09, 12.37]], "positions_angstrom": {"La1": [8.09, 1.04, 2.44], "La2": [10.42, 8.41, 5.29], "La3": [-0.1, 2.39, 2.33], "La4": [3.98, 11.62, 10.92], "La5": [6.99, 3.82, 8.95], "La6": [6.84, 1.63, 11.67], "La7": [10.46, 0.33, 5.22], "La8": [6.87, 6.96, 11.58], "La9": [8.24, 8.17, 2.29], "La10": [6.95, 2.65, 5.37], "La11": [9.88, 7.03, 9.17], "La12": [1.73, 8.96, 7.64], "La13": [0.61, 5.46, 6.5], "La14": [4.09, 5.59, 7.23], "La15": [5.44, 10.59, 2.0], "La16": [4.31, 4.54, 11.42], "La17": [10.5, 10.83, 1.85], "La18": [5.06, 8.24, 4.88], "La19": [2.74, 5.06, 3.24], "La20": [10.28, 0.56, 11.14], "La21": [1.36, 2.12, 11.33], "La22": [0.82, 9.83, 11.17], "La23": [10.09, 4.97, 3.71], "La24": [1.81, 8.53, 3.94], "La25": [10.39, 3.1, 8.25], "La26": [7.29, 0.26, 8.06], "La27": [10.23, 10.38, 8.37], "La28": [7.69, 10.49, 11.68], "La29": [0.91, -0.04, 8.38], "La30": [6.61, 9.13, 8.41], "La31": [4.17, 1.62, 1.96], "La32": [3.94, 2.12, 8.11], "La33": [3.46, 7.8, 0.71], "La34": [1.84, 11.6, 1.88], "La35": [6.62, 4.45, 1.97], "La36": [7.77, 6.21, 6.21], "La37": [7.89, 10.69, 4.97], "La38": [4.38, 11.75, 5.57], "La39": [9.56, 4.2, 12.11], "La40": [11.58, 7.22, 1.03], "La41": [1.01, 6.06, 10.17], "O42": [9.82, 9.05, 0.65], "O43": [1.26, 7.61, 11.94], "O44": [11.86, 8.51, 9.18], "O45": [8.92, 2.59, 10.29], "O46": [5.72, 7.41, 7.06], "O47": [6.34, 10.86, 6.94], "O48": [0.58, 9.56, 2.28], "O49": [10.22, 6.06, 5.81], "O50": [6.15, 2.35, 3.12], "O51": [3.91, 8.79, 2.81], "O52": [0.32, 0.38, 3.64], "O53": [2.62, 3.73, 6.58], "O54": [11.26, 2.4, 12.38], "O55": [11.62, 11.53, 9.78], "O56": [3.37, 6.47, 4.98], "O57": [8.02, 0.51, 4.67], "O58": [4.53, 4.22, 9.1], "O59": [2.13, 6.62, 8.14], "O60": [2.72, 0.95, 9.76], "O61": [5.93, 1.59, 9.54], "O62": [8.09, 8.43, 10.17], "O63": [5.25, 2.86, 0.33], "O64": [6.81, 4.64, 11.18], "O65": [5.87, 10.48, 10.16], "O66": [5.72, 10.38, 4.26], "O67": [11.59, 5.16, 8.44], "O68": [8.32, 2.35, 7.31], "O69": [7.88, 10.73, 2.4], "O70": [11.08, 4.86, 1.6], "O71": [0.34, 4.13, 4.52], "O72": [11.8, 1.82, 9.55], "O73": [8.12, 6.11, 1.14], "O74": [1.67, 6.81, 2.33], "O75": [3.26, 9.58, 5.79], "O76": [7.74, 4.77, 4.2], "O77": [6.17, 4.46, 6.73], "O78": [0.59, 7.74, 5.82], "O79": [8.89, 12.37, 12.69], "O80": [10.71, 6.13, 11.22], "O81": [5.46, 1.21, 6.56], "O82": [3.86, 12.18, 3.16], "O83": [8.54, 5.4, 8.36], "O84": [1.99, 4.29, 11.29], "O85": [2.57, 0.61, 6.73], "O86": [9.27, 11.73, 6.82], "O87": [14.35, 10.63, 9.37], "O88": [2.57, 0.74, 0.43], "O89": [5.75, -0.14, 0.42], "O90": [3.02, 10.16, 12.54], "O91": [4.43, 5.47, 1.65], "O92": [7.6, 8.12, 4.58], "O93": [12.02, 11.83, 0.25], "O94": [8.65, 11.66, 9.81], "O95": [4.6, 6.82, 11.29], "O96": [10.21, 10.54, 4.2], "O97": [9.96, 2.22, 3.42], "O98": [6.44, 8.77, 0.72], "O99": [10.35, 7.37, 3.17], "O100": [0.09, 10.6, 7.09], "O101": [2.34, 2.74, 2.95], "O102": [8.15, 2.97, 0.99], "O103": [11.69, 1.76, 6.62], "O104": [8.92, 8.48, 7.31], "Au105": [1.53, 2.1, 5.25]}}, "gap_in_hse06_ev": 4.67, "gap_in_r2scan_ev": 3.67, "levels": [{"charges": "+1/0", "above_valence_edge_in_hse06_ev": 0.7, "below_conduction_edge_in_hse06_ev": 3.97, "above_valence_edge_in_r2scan_ev": 0.15, "notes_on_hse06": ["Here the spin changes on the atoms beside the Au, and hardly on the Au itself."]}, {"charges": "0/−1", "above_valence_edge_in_hse06_ev": 2.32, "below_conduction_edge_in_hse06_ev": 2.35, "above_valence_edge_in_r2scan_ev": 1.56}, {"charges": "−1/−2", "above_valence_edge_in_hse06_ev": 1.71, "below_conduction_edge_in_hse06_ev": 2.96, "above_valence_edge_in_r2scan_ev": 1.03}, {"charges": "0/−2", "above_valence_edge_in_hse06_ev": 2.01, "below_conduction_edge_in_hse06_ev": 2.66, "above_valence_edge_in_r2scan_ev": 1.29}], "vertical_levels": [{"from_charge": "+1", "to_charge": "0", "above_valence_edge_in_hse06_ev": 1.76, "below_conduction_edge_in_hse06_ev": 2.9}, {"from_charge": "0", "to_charge": "+1", "above_valence_edge_in_hse06_ev": -0.16, "below_conduction_edge_in_hse06_ev": 4.82, "notes_on_hse06": ["Here it lies within the valence band."]}, {"from_charge": "0", "to_charge": "−1", "above_valence_edge_in_hse06_ev": 4.46, "below_conduction_edge_in_hse06_ev": 0.2}, {"from_charge": "−1", "to_charge": "0", "above_valence_edge_in_hse06_ev": 0.1, "below_conduction_edge_in_hse06_ev": 4.57}, {"from_charge": "−1", "to_charge": "−2", "above_valence_edge_in_hse06_ev": 2.97, "below_conduction_edge_in_hse06_ev": 1.7}, {"from_charge": "−2", "to_charge": "−1", "above_valence_edge_in_hse06_ev": 0.51, "below_conduction_edge_in_hse06_ev": 4.15}], "u_by_charge_in_hse06_ev": {"−1": -0.61}, "states_in_hse06": [{"charge": "+1", "unpaired_electrons": 1, "carriers": "on or beside the defect", "lowest_of_the_charges_tried_at_fermi_levels": "below 0.70 eV", "formation_energy_in_r2scan_ev": 8.01, "correction_included_in_hse06_ev": 0.0, "bonds_of_the_added_Au": "O at 1.96, O at 1.98, O at 2.00, O at 2.03 Å", "atoms_with_most_spin": [{"atom": "O52", "spin": 0.76, "from_the_added_atom_angstrom": 2.0, "bonds": "Au at 1.96, La at 2.59, La at 2.97 Å"}, {"atom": "Au105", "spin": 0.1}], "other_minima": [{"uncorrected_energy_over_this_in_hse06_ev": 0.09, "unpaired_electrons": 1}, {"uncorrected_energy_over_this_in_hse06_ev": 0.55, "unpaired_electrons": 1, "carriers": "some trapped elsewhere in the film"}], "unpaired_electrons_tried_in_either_method": [1, 3], "starts": {"HSE06": 5, "r²SCAN": 22}, "largest_force_ev_per_angstrom": 0.017, "relaxed_positions_of_atoms_that_moved_over_0.15_angstrom": {"La1": [8.14, 0.89, 2.46], "La3": [0.0, 2.49, 2.44], "La7": [10.53, 0.06, 5.4], "La8": [6.98, 6.93, 11.75], "La9": [8.31, 8.41, 2.33], "La17": [10.62, 10.96, 1.87], "La19": [2.74, 5.01, 3.07], "La21": [1.46, 2.16, 11.47], "La22": [0.87, 9.79, 11.0], "La23": [9.81, 5.31, 3.48], "La25": [10.31, 3.02, 8.35], "La26": [7.15, 0.14, 8.17], "La34": [2.06, 11.43, 1.62], "La38": [4.19, 11.81, 5.45], "O45": [8.97, 2.54, 10.44], "O48": [0.66, 9.81, 2.53], "O49": [10.2, 6.03, 5.66], "O52": [1.0, 0.97, 4.28], "O53": [2.47, 3.72, 6.67], "O54": [11.37, 2.38, 12.49], "O57": [8.16, 0.63, 4.73], "O64": [6.94, 4.64, 11.28], "O65": [5.99, 10.64, 9.99], "O68": [8.12, 2.29, 7.51], "O69": [7.79, 10.9, 2.46], "O71": [0.74, 3.87, 4.49], "O72": [11.87, 1.88, 9.7], "O73": [8.22, 6.14, 1.47], "O76": [7.73, 4.61, 4.25], "O81": [5.36, 1.08, 6.6], "O84": [2.09, 4.31, 11.11], "O85": [2.44, 0.89, 6.61], "O86": [9.11, 11.61, 6.83], "O88": [2.81, 0.56, 0.22], "O90": [3.04, 10.07, 12.39], "O93": [12.15, 11.7, 0.17], "O95": [4.74, 6.82, 11.34], "O96": [10.05, 10.4, 4.19], "O97": [10.51, 0.82, 3.02], "O100": [-0.02, 10.67, 6.98], "O101": [2.21, 2.94, 1.92], "O102": [8.29, 2.94, 1.19], "O103": [11.3, 1.56, 6.94], "Au105": [1.65, 2.36, 5.5]}}, {"charge": "0", "unpaired_electrons": 0, "carriers": "on or beside the defect", "lowest_of_the_charges_tried_at_fermi_levels": "above 0.70 eV and below 2.01 eV", "formation_energy_in_r2scan_ev": 8.16, "bonds_of_the_added_Au": "O at 1.98, O at 2.01, O at 2.04, O at 2.05 Å", "unpaired_electrons_tried_in_either_method": [0, 2], "starts": {"HSE06": 2, "r²SCAN": 20}, "largest_force_ev_per_angstrom": 0.016, "relaxed_positions_of_atoms_that_moved_over_0.15_angstrom": {"La1": [8.09, 0.87, 2.42], "La3": [0.01, 2.39, 2.56], "La7": [10.65, 0.11, 5.31], "La8": [6.98, 6.91, 11.75], "La9": [8.3, 8.37, 2.34], "La19": [2.72, 4.99, 3.1], "La21": [1.44, 2.17, 11.51], "La22": [0.85, 9.78, 11.01], "La23": [9.86, 5.28, 3.53], "La25": [10.3, 3.02, 8.38], "La26": [7.18, 0.17, 8.14], "La29": [0.84, 0.11, 8.41], "La34": [2.03, 11.43, 1.64], "La37": [7.82, 10.84, 5.0], "La38": [4.15, 11.87, 5.4], "La39": [9.66, 4.07, 12.2], "O45": [8.96, 2.53, 10.45], "O48": [0.66, 9.81, 2.57], "O52": [0.71, 1.03, 4.39], "O54": [11.36, 2.33, 12.52], "O57": [8.15, 0.67, 4.71], "O65": [5.94, 10.59, 10.04], "O68": [8.11, 2.32, 7.51], "O69": [7.82, 10.88, 2.44], "O71": [0.69, 3.9, 4.5], "O72": [11.86, 1.89, 9.73], "O73": [8.21, 6.13, 1.46], "O76": [7.75, 4.62, 4.25], "O81": [5.35, 1.09, 6.57], "O84": [2.08, 4.33, 11.13], "O85": [2.41, 0.9, 6.62], "O88": [2.77, 0.56, 0.23], "O90": [3.03, 10.07, 12.41], "O93": [12.13, 11.66, 0.17], "O95": [4.73, 6.82, 11.36], "O96": [10.07, 10.39, 4.2], "O97": [10.38, 0.73, 2.88], "O100": [0.03, 10.67, 6.98], "O101": [2.21, 2.93, 1.95], "O102": [8.26, 2.94, 1.18], "O103": [11.25, 1.53, 7.01], "Au105": [1.6, 2.38, 5.53]}}, {"charge": "−1", "unpaired_electrons": 1, "carriers": "on or beside the defect", "formation_energy_in_r2scan_ev": 9.73, "correction_included_in_hse06_ev": 0.09, "bonds_of_the_added_Au": "O at 2.03, O at 2.06, O at 2.16 Å", "atoms_with_most_spin": [{"atom": "Au105", "spin": 0.45}, {"atom": "O53", "spin": 0.35, "from_the_added_atom_angstrom": 2.2, "bonds": "Au at 2.16, La at 2.38, La at 2.54, La at 2.59 Å"}], "other_minima": [{"uncorrected_energy_over_this_in_hse06_ev": 0.36, "unpaired_electrons": 1}], "unpaired_electrons_tried_in_either_method": [1], "starts": {"HSE06": 2, "r²SCAN": 20}, "largest_force_ev_per_angstrom": 0.037, "relaxed_positions_of_atoms_that_moved_over_0.15_angstrom": {"La1": [8.31, 1.18, 2.49], "La3": [0.03, 2.35, 2.57], "La7": [10.62, 0.11, 5.37], "La21": [1.43, 2.13, 11.51], "La34": [1.84, 11.49, 1.75], "La38": [4.22, 11.87, 5.46], "La39": [9.69, 4.12, 12.2], "O52": [-0.19, 0.03, 3.18], "O53": [2.61, 3.88, 6.81], "O54": [11.35, 2.3, 12.58], "O57": [8.19, 0.57, 4.68], "O66": [5.64, 10.52, 4.26], "O68": [8.2, 2.35, 7.44], "O71": [0.71, 3.95, 4.54], "O72": [11.87, 1.88, 9.74], "O84": [2.04, 4.28, 11.14], "O85": [2.42, 0.86, 6.6], "O88": [2.7, 0.53, 0.32], "O90": [2.98, 10.06, 12.44], "O93": [12.04, 11.59, 0.11], "O96": [10.13, 10.42, 4.23], "O97": [9.95, 2.56, 3.48], "O100": [0.03, 10.73, 6.99], "O101": [2.34, 2.92, 2.11], "O103": [11.36, 1.55, 6.96], "Au105": [1.6, 2.42, 5.59]}}, {"charge": "−2", "unpaired_electrons": 0, "carriers": "on or beside the defect", "lowest_of_the_charges_tried_at_fermi_levels": "above 2.01 eV", "formation_energy_in_r2scan_ev": 10.75, "correction_included_in_hse06_ev": 0.3, "bonds_of_the_added_Au": "O at 2.06, O at 2.08 Å", "other_minima": [{"uncorrected_energy_over_this_in_hse06_ev": 0.13, "unpaired_electrons": 0}], "unpaired_electrons_tried_in_either_method": [0, 2], "starts": {"HSE06": 2, "r²SCAN": 12}, "largest_force_ev_per_angstrom": 0.053, "relaxed_positions_of_atoms_that_moved_over_0.15_angstrom": {"La1": [8.31, 1.17, 2.49], "La3": [0.04, 2.31, 2.59], "La7": [10.64, 0.1, 5.37], "La14": [4.11, 5.72, 7.34], "La21": [1.44, 2.16, 11.53], "La25": [10.35, 3.05, 8.38], "La29": [0.87, 0.12, 8.43], "La32": [3.84, 2.26, 8.06], "La34": [1.84, 11.46, 1.73], "La38": [4.2, 11.89, 5.45], "La39": [9.69, 4.12, 12.21], "O52": [-0.23, -0.02, 3.13], "O53": [2.6, 4.05, 7.06], "O54": [11.34, 2.29, 12.58], "O57": [8.17, 0.57, 4.68], "O59": [2.11, 6.78, 8.16], "O66": [5.64, 10.51, 4.25], "O68": [8.18, 2.36, 7.43], "O71": [0.69, 3.93, 4.45], "O72": [11.87, 1.91, 9.76], "O84": [2.05, 4.3, 11.14], "O85": [2.39, 0.8, 6.56], "O88": [2.7, 0.52, 0.3], "O90": [2.98, 10.05, 12.42], "O93": [12.04, 11.57, 0.1], "O96": [10.12, 10.39, 4.24], "O97": [9.95, 2.53, 3.48], "O100": [0.01, 10.74, 6.97], "O101": [2.32, 2.94, 1.98], "O103": [11.27, 1.51, 7.03], "Au105": [1.54, 2.31, 5.44]}}]}